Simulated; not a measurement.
{"formula": "MgCuP", "space_group": "P-62m", "property": "band gap", "method": {"name": "HSE06, without phonons or spin–orbit coupling, but for the values that name the coupling", "program": "dft", "known_error": "In our tests on 80 compounds of Cu or Ag, HSE06 missed the measured gap by 0.35 eV on average, and was usually too narrow."}, "notes": ["The change that spin–orbit coupling makes to the gap is from HSE06 made self-consistent with it."], "caution": "The crystal's structure or ground state is in some doubt; see the notes after the results.", "structure": {"cell": {"a": 6.315, "c": 3.8}, "sites": [["Mg", "3f", 0.4115, 0, 0], ["Cu", "3g", 0.7492, 0, 0.5], ["P", "1a", 0, 0, 0], ["P", "2d", "1/3", "2/3", 0.5]], "relaxed_in": "r²SCAN", "starting_structure": "a calculated one from the Open Quantum Materials Database"}, "values": {"band_gap_eV": 0.2, "gap_type": "indirect", "valence_top_at": "Γ", "conduction_bottom_at": "H", "least_direct_gap_eV": 1.09, "least_direct_gap_at": "Γ", "band_gap_with_spin_orbit_eV": 0.2, "least_direct_gap_with_spin_orbit_eV": 1.09}, "ground_state": {"method": "r²SCAN", "program": "dft", "energy_above_hull_meV_per_atom": 9, "band_gap_eV": 0.0, "magnetic_order": "none"}, "notes_on_the_results": {"notes": ["The remaining notes are on the crystal's structure and ground state.", "The crystal lies 9 meV per atom above another structure of this formula, one from the Materials Project in space group Pnma.", "The ground state's bands, in r²SCAN, touch or overlap only slightly, and that functional can close a real gap."]}, "run_times": {"this_property": ["HSE06 single point with band energies (9 atoms, 175 k-points, bands at 3 k-points): 38 s on 16 vCPUs (AMD EPYC).", "r²SCAN+SOC single point with band energies (9 atoms, 112 k-points, with a search for the band edges over many further k-points): 8 s on 16 vCPUs (AMD EPYC).", "HSE06+SOC single point with band energies (9 atoms, 175 k-points, bands at 1 k-point): 2.7 min on 16 vCPUs (AMD EPYC).", "Together these used 55 vCPU-minutes."]}}